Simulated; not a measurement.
{"formula": "Ba2FeIr3O12", "space_group": "R-3m", "property": "Bader charges", "method": {"name": "r²SCAN, with Bader's analysis of the density", "program": "our DFT code", "known_error": "In our tests on over 100 crystals, our DFT code's and VASP's mean charges of an element differed by 0.01 e in the median, and by about 0.3 e at most, in perchlorates, where our DFT code's match a calculation with all the electrons."}, "notes": ["A Bader charge is not an oxidation state: in a salt it's usually smaller, and in an alloy it also counts how the atoms share the space.", "Our own script averages the atoms' charges, and gives any maximum of the density on a bond between two like atoms of a non-metal or metalloid to those atoms.", "Electrons between the atoms, as in an electride, count as an atom's unless the density has a maximum there.", "The values leave out spin–orbit coupling.", "The remaining notes are on the crystal's structure and ground state.", "Without a U, r²SCAN can turn an insulating oxide or halide with moments into a metal.", "The magnetic orders were compared without spin–orbit coupling, which is strong on Ir, and can change which is lowest.", "r²SCAN can give a metal moments that are too large, or that the real one lacks, and can choose the wrong order."], "caution": "The crystal's structure or ground state is in some doubt; see the notes after the results.", "structure": {"cell": {"a": 7.031, "c": 16.877}, "sites": [["Ba", "6c", 0, 0, 0.3556], ["Fe", "3a", 0, 0, 0], ["Ir", "9d", 0.5, 0, 0.5], ["O", "18h", 0.1271, 0.8729, 0.9418], ["O", "18h", 0.1343, 0.8657, 0.2022]], "relaxed_in": "r²SCAN", "starting_structure": "a calculated one from the Alexandria database"}, "values": {"mean_charges_e": {"Ba": 1.7, "Fe": 1.97, "Ir": 2.13, "O": -0.98}, "mean_basin_volumes_Å3": {"Ba": 26.5, "Fe": 6.2, "Ir": 11.1, "O": 12.4}}, "ground_state": {"method": "r²SCAN", "program": "our DFT code", "energy_above_hull_meV_per_atom": 37, "magnetic_order": "ferrimagnetic", "kind_of_order_is_decided_in_this_method": false}, "notes_on_the_results": {"notes": ["The remaining notes are on the crystal's structure and ground state.", "The crystal's relaxation moved far from the starting structure.", "The magnetic order is undecided, since the lowest states are too close to rank with confidence.", "Spin–orbit coupling takes the ground state's density of states at the Fermi level from 0.23 to 0.29 per eV per atom."]}, "run_times": {"this_property": ["Our DFT code, r²SCAN single point with Bader charges (18 atoms, 432 k-points, spin-polarised): 32 s on 16 vCPUs (AMD EPYC)."]}}